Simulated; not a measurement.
{"formula": "Ca3N2", "space_group": "C2/m", "property": "orbital make-up of the electronic states", "method": {"name": "r²SCAN, with Löwdin's projections of the states", "program": "our DFT code", "known_error": "In our tests on 61 crystals, our DFT code and VASP agreed within 0.05 eV on a centre and 1 point on a share nine times in ten, but another choice of orbitals often changes a share by 10 to 60% of itself, and typically moves a centre by 0.1 eV, or by 0.3 for an early metal's d and 0.7 for a metal's p."}, "notes": ["Our DFT code projects the states on free atoms' orbitals, made orthogonal by Löwdin's method, and our own script averages over energy, so counts and shares are approximate.", "A shell's centre is the mean energy of the middle 80% of its filled states, over all its element's atoms, and its marks are the means around their 10% and 90% points. Its count includes its share of the bonds, so a formally empty shell has one too.", "What a shell has below the lowest energy that is counted, as in the 2s bands of N, O and F, is left out, so its count can be short.", "Energies are from the valence-band top, and states are counted down to −12 eV. A shell may have gaps between its marks, so its centre is a mean and needn't be a level. Weight in a distant band can pull a mark far out, and the centre too.", "The shares of the highest filled and the lowest empty state are means over any states that are degenerate with them. Those within 0.3 eV can differ, since a flatter band nearby can outweigh that state.", "The empty d shell of Ca is projected on for the shares, and not for the counts.", "The d shell of Ca is wide enough to take in part of the neighbours' states, so its weight in the filled states can be too high.", "The remaining notes are on the crystal's structure and ground state.", "A real form can lie above another if it is made at high pressure or temperature. DFT can also misrank two forms, as r²SCAN puts rutile above anatase, and hcp Co above bcc.", "The gap in r²SCAN is typically 20 to 30% too narrow, by our tests."], "caution": "Some of these results are doubtful; see the notes after them.", "structure": {"cell": {"a": 14.872, "b": 3.777, "c": 9.299, "beta": 100.51}, "sites": [["Ca", "2a", 0, 0, 0], ["Ca", "4i", 0.0302, 0, 0.6597], ["Ca", "4i", 0.2904, 0, 0.3791], ["Ca", "4i", 0.3278, 0, 0.0346], ["Ca", "4i", 0.3732, 0, 0.7216], ["N", "4i", 0.141, 0, 0.4881], ["N", "4i", 0.1825, 0, 0.1305], ["N", "4i", 0.4692, 0, 0.1885]], "relaxed_in": "r²SCAN", "starting_structure": "a calculated one from the Materials Project"}, "values": {"filled_shells": {"N 2p": {"electrons_per_atom": 4.9, "centre_eV": -0.86, "lower_mark_eV": -1.8, "upper_mark_eV": -0.3}}, "shares_within_0.3_eV_of_the_valence_band_top_percent": {"N 2p": 82, "Ca 3d": 13, "the rest": 5}, "shares_within_0.3_eV_of_the_conduction_band_bottom_percent": {"Ca 3d": 13, "N 2p": 9, "the rest": 79}, "shares_of_the_highest_filled_state_percent": {"N 2p": 90, "Ca 3d": 6, "the rest": 4}, "shares_of_the_lowest_empty_state_percent": {"Ca 3d": 10, "N 2p": 4, "the rest": 85}}, "ground_state": {"method": "r²SCAN", "program": "our DFT code", "energy_above_hull_meV_per_atom": 39, "magnetic_order": "none"}, "notes_on_the_results": {"notes": ["The rest of the states lies in shells that aren't named, such as most elements' outer s, or in no orbital, as between the atoms. At the conduction-band bottom it is so large that the named shells are a poor description. Most metals' empty p shells aren't projected on, so their neighbours' counts and shares take in part of that weight.", "The remaining notes are on the crystal's structure and ground state.", "The crystal lies 39 meV per atom above another structure of this formula, one from the Materials Project in space group Ia-3."]}, "run_times": {"this_property": ["Our DFT code, r²SCAN single point with density of states, 2 runs (15 atoms, 147 k-points, 1,350-point k-mesh for the density of states): 32 to 39 s each on 16 vCPUs (AMD EPYC).", "Of these, the runs added for the analysis of the shells (methods run: r²SCAN) used 10 vCPU-minutes.", "Of these, the runs added for the analysis of the band edges (methods run: r²SCAN) used 8.5 vCPU-minutes.", "A calculation may also rest on runs that weren't added for it."]}}